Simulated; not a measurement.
{"formula": "AgVO3", "space_group": "C2/c", "property": "spin–orbit splittings at the band edges", "method": {"name": "r²SCAN with spin–orbit coupling", "program": "dft", "known_error": "In our tests on 11 semiconductors with no atom heavier than tellurium, r²SCAN's split-off energies were typically 5% under the measured ones (in Carrier and Wei, arXiv:cond-mat/0403409), while its gaps are usually too narrow, and its spin splittings have had only one test against measurement (Sakano et al., arXiv:1205.3005)."}, "notes": ["The bands, and so the gap, were made self-consistent with spin–orbit coupling, with no atom moved.", "The crystal has an inversion, which with time reversal keeps every level twofold, so no band's spins are split.", "Coordinates of k are in the reciprocal axes of the conventional cell.", "The remaining notes are on the crystal's structure and ground state.", "A crystal with this formula and space group has been made, but this one began from another, predicted structure, and needn't have the same arrangement of atoms.", "r²SCAN puts Cu's and Ag's filled d levels too high, so such a compound's gap is typically 0.8 to 1.5 eV too narrow, and can close."], "structure": {"cell": {"a": 10.722, "b": 9.979, "c": 5.77, "beta": 110.76}, "sites": [["Ag", "4e", 0, 0.0883, 0.25], ["Ag", "4e", 0, 0.7588, 0.25], ["V", "8f", 0.185, 0.4167, 0.234], ["O", "8f", 0.1306, 0.2628, 0.1414], ["O", "8f", 0.1314, 0.4674, 0.48], ["O", "8f", 0.1491, 0.0815, 0.6573]], "relaxed_in": "r²SCAN", "starting_structure": "a calculated one from the Alexandria database"}, "values": {"r²SCAN_gap_without_the_coupling_eV": 2.0, "r²SCAN_gap_with_the_coupling_eV": 1.96, "valence_top_at": "Γ", "conduction_bottom_at": "near k = (1.17, 0, −0.35)", "valence_spin_splitting_meV": 0, "valence_spin_splitting_coefficient_α_eV_Å": 0, "conduction_spin_splitting_meV": 0, "conduction_spin_splitting_coefficient_α_eV_Å": 0}, "ground_state": {"method": "r²SCAN", "program": "dft", "energy_above_hull_meV_per_atom": 5, "magnetic_order": "none"}, "notes_on_the_results": {"notes": ["Without the coupling, neither edge is a threefold level that lies clear of the other bands, so no split-off energy is given.", "The remaining notes are on the crystal's structure and ground state.", "The crystal lies 5 meV per atom above another structure of this formula, one from the Materials Project in space group Cm."]}, "run_times": {"this_property": ["r²SCAN+SOC single point with band energies (20 atoms, 36 k-points, with a search for the band edges over many further k-points): 25 s on 16 vCPUs (Intel Xeon)."]}}